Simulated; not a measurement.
{"formula": "Hf2Rh2SbAs", "space_group": "Pm", "property": "Mössbauer parameters", "of": {"nucleus": "121Sb"}, "method": {"name": "r²SCAN", "program": "dft", "known_error": "In our tests its isomer shifts missed 16 measured ones by 0.5 mm/s on average, and its quadrupole couplings missed 83 measured ones of various elements, three of them Sb's, by 10% in the median."}, "notes": ["The parameters are for atoms at rest. Velocities are for the γ ray of 37.13 keV. The coupling is eQVzz, for the ground level's tabulated quadrupole moment Q of −543 mb (Stone, IAEA, INDC(NDS)-0833, 2021). A site's number counts its element's sites in the structure's order.", "The isomer shift is against InSb, from the density at the nucleus by a straight line that is fitted to the measured shifts of 16 sites. In our tests that line put InSb itself at +0.47 mm/s, and not at zero. How well it ranks similar crystals hasn't been tested.", "Spin–orbit coupling is left out, which can move the gradients at and beside Hf and Sb. In our tests it moved some heavy elements' by next to nothing, and Bi's in Bi₂Se₃ by over half."], "caution": "The crystal's structure or ground state is in some doubt; see the notes after the results.", "structure": {"cell": {"a": 10.668, "b": 4.356, "c": 10.671, "beta": 109.49}, "sites": [["Hf", "1a", 0, 0, 0], ["Hf", "1a", 0.2431, 0, 0.7516], ["Hf", "1a", 0.4938, 0, 0.4886], ["Hf", "1a", 0.7483, 0, 0.247], ["Hf", "1b", 0.1208, 0.5, 0.3655], ["Hf", "1b", 0.3688, 0.5, 0.1232], ["Hf", "1b", 0.6267, 0.5, 0.8769], ["Hf", "1b", 0.869, 0.5, 0.6212], ["Rh", "1a", 0.2441, 0, 0.9992], ["Rh", "1a", 0.4968, 0, 0.7473], ["Rh", "1a", 0.7417, 0, 0.4922], ["Rh", "1a", 0.9974, 0, 0.2436], ["Rh", "1b", 0.1198, 0.5, 0.6255], ["Rh", "1b", 0.3693, 0.5, 0.3664], ["Rh", "1b", 0.6256, 0.5, 0.1268], ["Rh", "1b", 0.877, 0.5, 0.8765], ["Sb", "1a", 0.4968, 0, 0.9988], ["Sb", "1a", 0.7471, 0, 0.747], ["Sb", "1a", 0.9963, 0, 0.4962], ["Sb", "1b", 0.3708, 0.5, 0.6214], ["As", "1a", 0.2454, 0, 0.2452], ["As", "1b", 0.1211, 0.5, 0.8738], ["As", "1b", 0.6204, 0.5, 0.3701], ["As", "1b", 0.8731, 0.5, 0.1223]], "relaxed_in": "r²SCAN", "starting_structure": "a calculated one from the Open Quantum Materials Database"}, "values": {"sites": {"Sb1": {"isomer_shift_mm_per_s": 2.8, "quadrupole_coupling_mm_per_s": 0.18, "Vzz_1e21_V_per_m2": -0.42, "asymmetry": 0.35, "Vzz_axis": "at 51° to its shortest bond (to Rh)"}, "Sb2": {"isomer_shift_mm_per_s": 2.79, "quadrupole_coupling_mm_per_s": -0.96, "Vzz_1e21_V_per_m2": 2.19, "asymmetry": 0.66, "Vzz_axis": "at 68° to its shortest bond (to Rh)"}, "Sb3": {"isomer_shift_mm_per_s": 2.79, "quadrupole_coupling_mm_per_s": -0.67, "Vzz_1e21_V_per_m2": 1.52, "asymmetry": 0.25, "Vzz_axis": "at 86° to its shortest bond (to Rh)"}, "Sb4": {"isomer_shift_mm_per_s": 2.79, "quadrupole_coupling_mm_per_s": -0.77, "Vzz_1e21_V_per_m2": 1.75, "asymmetry": 0.78, "Vzz_axis": "towards a neighbouring Rh"}}, "mean_isomer_shift_mm_per_s": 2.79}, "ground_state": {"method": "r²SCAN", "program": "dft", "energy_above_hull_meV_per_atom": 17, "magnetic_order": "none"}, "notes_on_the_results": {"notes": ["By Löwdin's projections, Sb2's valence shell holds 1.46 s and 3.67 p electrons, of which the p orbital along the axis of Vzz holds 1.22 electrons, and the two across it 1.23 each on average; Sb3's valence shell holds 1.46 s and 3.67 p electrons, of which the p orbital along the axis of Vzz holds 1.22 electrons, and the two across it 1.23 each on average; Sb4's valence shell holds 1.47 s and 3.67 p electrons, of which the p orbital along the axis of Vzz holds 1.22 electrons, and the two across it 1.23 each on average. These counts move charge from anions to cations, so they compare only between sites with like neighbours, and to about 0.03 electron. In our tests an imbalance of under 0.2 electron followed the gradient poorly. In a few test crystals an s electron was worth about −19 mm/s of shift, and a p electron +1.", "The remaining notes are on the crystal's structure and ground state.", "Without spin–orbit coupling, a narrow gap in r²SCAN of a compound of Sb, Te, Hg or Tl can be too wide as well as too narrow."]}, "run_times": {"this_property": ["r²SCAN single point with electric field gradients (24 atoms, 84 k-points): 43 s on 16 vCPUs (AMD EPYC).", "r²SCAN single point (24 atoms, 84 k-points): 55 s on 16 vCPUs (AMD EPYC).", "Together these used 26 vCPU-minutes."]}}